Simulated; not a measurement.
{"formula": "TiTa2Nb", "space_group": "P4/mmm", "property": "relaxed structure and formation energy", "method": {"name": "r²SCAN", "program": "dft", "known_error": "On alloys and other crystals with few anions or none in our tests, it missed measured formation enthalpies by 0.05 eV per atom and volumes by 1.5% on average. Its competing phases and elements may have used any of our builds. Put on one zero, their energies agreed within 0.13 meV per atom in nine of ten, but about one magnetic run in fifty ended in another state."}, "notes": ["A learned potential took the relaxation's first steps, and DFT finished it. No distortion of lower symmetry was looked for, except any that an order of spins or orbitals brings, so the crystal may be unstable against one.", "The values with spin–orbit coupling rest on a further run, with no atom moved and the spins started along c. All the others leave it out.", "The hull is built from a list of measured and predicted phases of these elements, in the same method. Most of those were relaxed by a learned potential and then loosely by DFT, which in a few left the potential's cell as it was.", "In our tests the cohesive energies of 22 transition metals missed by 0.4 eV per atom on average, and a compound carries its elements' errors in proportion.", "The states at the Fermi level are averaged over about 0.1 eV.", "The formation energy is relative to ω-Ti (lower in r²SCAN than its usual form), bcc Ta and bcc Nb.", "Our list of phases has no other structure of this formula, so none was compared.", "r²SCAN can give a metal moments that are too large, or that the real one lacks, and can choose the wrong order."], "caution": "Some of these results are doubtful; see the notes after them.", "structure": {"cell": {"a": 4.649, "c": 3.29}, "sites": [["Ti", "1a", 0, 0, 0], ["Ta", "2e", 0, 0.5, 0.5], ["Nb", "1c", 0.5, 0.5, 0]], "relaxed_in": "r²SCAN", "before_relaxation": {"source": "a calculated one from the Alexandria database", "space_group": "P4/mmm", "cell": {"a": 4.665, "c": 3.288}, "sites": [["Ti", "1a", 0, 0, 0], ["Ta", "2e", 0, 0.5, 0.5], ["Nb", "1c", 0.5, 0.5, 0]]}}, "values": {"formation_energy_eV_per_atom": 0.053, "energy_above_hull_meV_per_atom": 58, "cohesive_energy_eV_per_atom": 6.7, "band_gap_eV": 0.0, "states_at_fermi_level_per_eV_per_atom": 1.35, "unenhanced_sommerfeld_coefficient_mJ_per_K2_per_mol_of_atoms": 3.18, "density_g_per_cm3": 11.74, "volume_Å3_per_atom": 17.78, "magnetic_order": "antiferromagnetic", "kind_of_order_is_decided_in_this_method": true, "net_moment_μB_per_formula_unit": 0.0, "formation_energy_with_spin_orbit_eV_per_atom": 0.045, "band_gap_with_spin_orbit_eV": 0.0, "states_at_fermi_level_with_spin_orbit_per_eV_per_atom": 1.4, "dimensions_of_bonding": 3, "is_polar": false, "nearest_neighbours_Å": {"Ta–Nb": 2.85, "Ti–Ta": 2.85}, "neighbours": {"Ti": "8 Ta at 2.85 Å, 4 Nb at 3.29 Å and 2 Ti at 3.29 Å", "Ta": "4 Ti at 2.85 Å, 4 Nb at 2.85 Å and 6 Ta at 3.29 Å", "Nb": "8 Ta at 2.85 Å, 4 Ti at 3.29 Å and 2 Nb at 3.29 Å"}, "lowest_mixture_of_other_formulas": [{"formula": "Ta2Nb3", "space_group": "C2/m", "share_of_atoms": 0.417, "formation_energy_eV_per_atom": -0.005, "structure_is_by_analogy": true}, {"formula": "Ta", "space_group": "P-42_1m", "share_of_atoms": 0.333, "formation_energy_eV_per_atom": -0.01, "lies_below_the_elements_reference": true, "structure_is_from": "the Materials Project"}, {"formula": "Ti", "share_of_atoms": 0.25}], "energy_above_that_mixture_meV_per_atom": 58}, "notes_on_the_results": {"notes": ["In its magnetic order, a distortion strains the crystal by up to 0.4%, which is averaged out in the structure that is given."]}, "run_times": {"relaxation_and_ground_state": ["The learned potential PET-MAD, first guess at the structure, which DFT may not use (4 atoms): 11 s on 4 vCPUs (AMD EPYC).", "r²SCAN single point, 8 runs: from 5 s (4 atoms, 432 k-points, light settings) to 17 s (8 atoms, 216 k-points, spin-polarised, light settings) on 4 vCPUs (Intel Xeon), summing to 88 s.", "r²SCAN single point, 2 runs (spin-polarised): 14 s (16 atoms, 128 k-points, light settings) and 34 s (8 atoms, 1,536 k-points) on 16 vCPUs (AMD EPYC).", "r²SCAN relaxation, 2 runs (4 atoms, 504 k-points, spin-polarised, 5 steps): 17 to 31 s each on 4 vCPUs (Intel Xeon).", "r²SCAN relaxation, 5 runs (spin-polarised, 5 steps): from 15 s (8 atoms, 256 k-points) to 25 s (4 atoms, 3,072 k-points) on 16 vCPUs, summing to 1.8 min.", "r²SCAN single point, 3 runs (8 atoms, spin-polarised, light settings): from 43 s (6×6×6 k-mesh) to 82 s (216 k-points) on 4 vCPUs (Intel Xeon), summing to 3.3 min.", "r²SCAN single point with band energies (8 atoms, 1,536 k-points, bands at 260 k-points, spin-polarised): 46 s on 16 vCPUs (AMD EPYC).", "r²SCAN single point with density of states (8 atoms, 175 k-points, 1,400-point k-mesh for the density of states, spin-polarised): 11 s on 16 vCPUs (AMD EPYC).", "r²SCAN+SOC single point with density of states (8 atoms, 175 k-points, 1,400-point k-mesh for the density of states): 46 s on 16 vCPUs (AMD EPYC).", "Together these used 91 vCPU-minutes."]}}